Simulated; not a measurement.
{"formula": "Na2InSbSe4", "space_group": "P2/m", "property": "refractive index and optical absorption", "method": {"name": "r²SCAN+rVV10 by independent particles, moved to HSE06's gap, without excitons, local fields, phonons or spin–orbit coupling", "program": "dft", "known_error": "In our tests on 54 crystals with direct gaps over 1.2 eV, it missed the refractive index measured below the gap by 3% on average, while Abbe numbers were about a quarter too high, and absorption near the edge was often only half the measured."}, "notes": ["If p, d or f levels of Sb form a band edge, spin–orbit coupling mixes them, which can shrink the spread between polarisations.", "Coordinates of k are in the reciprocal axes of the conventional cell.", "The remaining notes are on the crystal's structure and ground state.", "Without spin–orbit coupling, a narrow gap in r²SCAN+rVV10 of a compound of Sb, Te, Hg or Tl can be too wide as well as too narrow."], "caution": "Some of these results are doubtful; see the notes after them.", "structure": {"cell": {"a": 6.997, "b": 4.037, "c": 7.332, "beta": 108.55}, "sites": [["Na", "1a", 0, 0, 0], ["Na", "1e", 0.5, 0.5, 0], ["In", "1f", 0, 0.5, 0.5], ["Sb", "1g", 0.5, 0, 0.5], ["Se", "2m", 0.2328, 0, 0.7263], ["Se", "2n", 0.247, 0.5, 0.2666]], "relaxed_in": "r²SCAN+rVV10", "starting_structure": "a calculated one from the Alexandria database"}, "values": {"refractive_index_at_long_wavelengths": 3.03, "electronic_permittivity": 9.17, "refractive_index_at_589_nm": 3.73, "refractive_index_at_589_nm_by_polarisation": {"nearly perpendicular to the ab plane": 3.26, "at 5° from a": 3.74, "along b": 4.15}, "birefringence_at_long_wavelengths": 0.306, "birefringence_at_589_nm": 0.884, "abbe_number": null, "onset_of_direct_absorption_at_1_per_μm_eV": 1.76, "onset_above_band_gap_eV": 0.86, "onset_of_direct_absorption_at_10_per_μm_eV": 2.23, "direct_absorption_at_589_nm_per_μm": 4.4, "efficiency_of_an_ideal_solar_cell_0.5_μm_thick_by_direct_absorption_percent": 11.1}, "ground_state": {"method": "r²SCAN+rVV10", "program": "dft", "energy_above_hull_meV_per_atom": 21, "magnetic_order": "none"}, "notes_on_the_results": {"notes": ["Every transition is moved up by 0.32 eV, which makes the least direct gap 1.72 eV, as in HSE06. The band gap in HSE06 is 0.90 eV, and without phonons nothing is absorbed between the two.", "The transition across r²SCAN+rVV10's least direct gap, at the zone-boundary point k = (0.5, 0, 0), is allowed: its Kane energy 2|p|²/m is 1.72 eV, as a mean over polarisations.", "Some polarisation reaches 1 per μm at 1.73 eV, and at 2.21 eV all of them do, a spread of 0.48 eV. The first polarisation lies nearly perpendicular to the bc plane and the last nearly perpendicular to the ab plane, 82° apart.", "Up to 9 eV, the mean ε₂, smoothed by 0.1 eV, has peaks of 6.3 at 2.3 eV and 16 at 3.9 eV.", "Light of 589 nm lies above the direct gap, so the index there is the real part of a complex one, which we haven't tested and which can change fast with the wavelength. The mean index doesn't rise from 656 nm to 486, where it is 3.58 and 3.26, so it has no Abbe number.", "Sunlight (AM1.5G) offers 52.1 mA/cm² above the band gap of 0.90 eV, of which a film 500 nm thick on a mirror, with no reflection at its front, absorbs 20.5 by direct transitions. With only the radiative loss of a perfect absorber with that gap, a film's efficiency would be 11.1%. With so indirect a gap a real film also absorbs with a phonon's help, as silicon does, and could be far more efficient.", "Spin–orbit coupling, which is left out, narrows the least direct gap by 0.05 eV, and may move the onsets by as much.", "The onsets share the error of HSE06's gap. In our tests on 27 semiconductors to which it gave under 1 eV, HSE06 missed the measured gap by 0.2 eV on average."]}, "run_times": {"this_property": ["HSE06 single point with band energies (8 atoms, 80 k-points, bands at 5 k-points): 34 s on 16 vCPUs (Intel Xeon).", "r²SCAN+rVV10 single point with independent-particle optics (8 atoms, 168 k-points, 84-point k-mesh for the optics, 92 bands, k·p interpolation between the k-points): 59 s on 4 vCPUs (Intel Xeon).", "r²SCAN+rVV10 single point with independent-particle optics (8 atoms, 168 k-points, 1 k-point for the optics, 13 empty bands): 40 s on 4 vCPUs (Intel Xeon).", "Together these used 16 vCPU-minutes."]}}